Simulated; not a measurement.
{"material": "S in Cu", "family": "solutes and stacking faults in copper", "design": {"metal": "Cu", "solute": "S"}, "subject": "A solute's effect on the intrinsic stacking fault of an fcc metal", "method": "The DFT code: r²SCAN with PAW at 420 eV and Gaussian smearing of 0.2 eV, extrapolated to none. Periodic stacks of six close-packed layers of four atoms, with and without an intrinsic fault, have their atoms relaxed in a fixed cell, on a mesh of 15×15×5 k-points, or 17×17×6 in Cu. A solute's volume comes from the stress in a cube of 108 atoms, which the learned potential PET-OMat relaxes first. It has 6×6×6 k-points, or 3×3×3 where a solute off centre leaves too little symmetry, which moved three solutes' volumes by 0.3 to 0.8 Å³. Solutes from Ti to Co, Nb to Ru and Ta to Os are given a starting spin. If PET-OMat finds that a rattle lowers any stack with the solute, all four start from its rattled minima. Those stacks, and the ones with spin in Ag or Au, have 11×11×4 k-points, or 13×13×5 in Cu. Those with Fe or Co have 9×9×3, which moved their unrelaxed slopes by under 0.2 mJ/m². They are also relaxed from four random fillings of that atom's d shell, and the lowest state counts.", "check_against_measurements": {"summary": "Six pure metals' faults were compared with the medians of electron microscopy's values (among them Cockayne 1971, Stobbs 1971, Jenkins 1972, Carter 1977, Mills 1989 and Balk 2001), and the ratio between two of them was about 30% off. Five solutes' slopes were 1.6 mJ/m² off for each at.%, against 2.7 for predicting no change: Sn in Ag (Ruff 1967), and in Cu, where ours were all steeper, Al (Carter 1977 and others), Mn (Phil. Mag. A 56, 161, 1987), Zn (Howie 1961) and Ge (J. Phys. Soc. Japan 18 Suppl. II, 118, 1963), the last two being single alloys of 8 to 10 at.% that we set against other studies' pure Cu. A sixth, Mg in Al (Kritzinger 1967), whose measured change is within its own error, was missed by 36. Those slopes took the pure metal as the zero. After tests in thicker stacks the third layer replaced it, and the same five are then 0.95 mJ/m² off, which is no fresh test. Differences between solutes were tested only within Cu, while nothing checks a solute in Au or the added volume.", "properties": {"slope of the stacking-fault energy": {"bar": "missed, with an error of 1.6 mJ/m² on five solutes in Cu and Ag, which is just at the bar and beats the 2.7 of predicting no change, though counting an imprecise measurement in Al would make both about 15, and the slope's zero has since been changed", "least_change_taken_as_resolved": "2.4 mJ/m² per at.%"}}}, "limits": "All is at 0 K. The solute takes the place of a metal atom and lies at random, so it doesn't gather at the fault, and whether it would dissolve or precipitate isn't tested. Each solute has six images of itself two bond lengths away in its layer, with their spins parallel. The third layer is the slope's zero, which leaves out whatever the solute does from afar, as by swelling the lattice. For six solutes in Cu, five of them picked since their third layer lay far from the pure metal's value, stacks of twelve layers gave slopes within 1.0 mJ/m² of these with their own farthest layer as the zero, and within 2.6 with the pure metal as the zero. All four slopes that were checked in Cu were 0.4 to 1.2 mJ/m² too negative, so the sign of a slope smaller than that is unsure. Lower states are sought only in the stacks with Fe or Co, from four other starts, which may miss one. Any other cell with spin starts from one state.", "values": [{"property": "volume that one dissolved atom adds", "value": 3.911, "unit": "Å³"}, {"property": "stacking-fault energy of the pure metal", "value": 51.074, "unit": "mJ/m²"}, {"property": "slope of the stacking-fault energy", "value": -9.197, "unit": "mJ/m² per at.%"}], "report": "Cu is fcc here, with a = 3.577 Å and a bulk modulus of 163 GPa.\nIn the grain, S (in place of one Cu, 12 neighbours at 2.56 Å and the next at 3.60) changes the volume by +3.91 Å³, or +34% of one Cu atom's. The learned potential PET-OMat relaxed that cell, and r²SCAN's forces on it were too small to ask for a further step.\nAt 0 K, the intrinsic stacking fault of pure Cu costs 51.1 mJ/m². With S as a quarter of the first, second or third layer from the fault, it costs -18.1, 28.0 or 62.4. In so thin a stack the solute's images can shift all three alike, so the third is taken as the zero. A random solution has the first two's differences from it on both sides of the fault, so each at.% changes the fault's energy by -9.20 mJ/m².", "cells": [{"cell": "clean grain", "dft_version": "0.2.0", "k_mesh": [6, 6, 6], "energy_eV": -716173.368090774, "stress_GPa": [[-0.0239, 0.0, -0.0], [0.0, -0.0239, -0.0], [-0.0, -0.0, -0.0239]], "total_site_moment_bohr_magnetons": 0.0, "start_made_by": "the ideal lattice", "start_angstrom": {"symbols": ["Cu", "Cu", "Cu", "Cu", "Cu", "Cu", "Cu", "Cu", "Cu", "Cu", "Cu", "Cu", "Cu", "Cu", "Cu", "Cu", "Cu", "Cu", "Cu", "Cu", "Cu", "Cu", "Cu", "Cu", "Cu", "Cu", "Cu", "Cu", "Cu", "Cu", "Cu", "Cu", "Cu", "Cu", "Cu", "Cu", "Cu", "Cu", "Cu", "Cu", "Cu", "Cu", "Cu", "Cu", "Cu", "Cu", "Cu", "Cu", "Cu", "Cu", "Cu", "Cu", "Cu", "Cu", "Cu", "Cu", "Cu", "Cu", "Cu", "Cu", "Cu", "Cu", "Cu", "Cu", "Cu", "Cu", "Cu", "Cu", "Cu", "Cu", "Cu", "Cu", "Cu", "Cu", "Cu", "Cu", "Cu", "Cu", "Cu", "Cu", "Cu", "Cu", "Cu", "Cu", "Cu", "Cu", "Cu", "Cu", "Cu", "Cu", "Cu", "Cu", "Cu", "Cu", "Cu", "Cu", "Cu", "Cu", "Cu", "Cu", "Cu", "Cu", "Cu", "Cu", "Cu", "Cu", "Cu", "Cu"], "cell": [[10.7304, 0.0, 0.0], [0.0, 10.7304, 0.0], [0.0, 0.0, 10.7304]], "positions": [[0.0, 0.0, 0.0], [0.0, 1.7884, 1.7884], [1.7884, 0.0, 1.7884], [1.7884, 1.7884, 0.0], [0.0, 0.0, 3.5768], [0.0, 1.7884, 5.3652], [1.7884, 0.0, 5.3652], [1.7884, 1.7884, 3.5768], [0.0, 0.0, 7.1536], [0.0, 1.7884, 8.942], [1.7884, 0.0, 8.942], [1.7884, 1.7884, 7.1536], [0.0, 3.5768, 0.0], [0.0, 5.3652, 1.7884], [1.7884, 3.5768, 1.7884], [1.7884, 5.3652, 0.0], [0.0, 3.5768, 3.5768], [0.0, 5.3652, 5.3652], [1.7884, 3.5768, 5.3652], [1.7884, 5.3652, 3.5768], [0.0, 3.5768, 7.1536], [0.0, 5.3652, 8.942], [1.7884, 3.5768, 8.942], [1.7884, 5.3652, 7.1536], [0.0, 7.1536, 0.0], [0.0, 8.942, 1.7884], [1.7884, 7.1536, 1.7884], [1.7884, 8.942, 0.0], [0.0, 7.1536, 3.5768], [0.0, 8.942, 5.3652], [1.7884, 7.1536, 5.3652], [1.7884, 8.942, 3.5768], [0.0, 7.1536, 7.1536], [0.0, 8.942, 8.942], [1.7884, 7.1536, 8.942], [1.7884, 8.942, 7.1536], [3.5768, 0.0, 0.0], [3.5768, 1.7884, 1.7884], [5.3652, 0.0, 1.7884], [5.3652, 1.7884, 0.0], [3.5768, 0.0, 3.5768], [3.5768, 1.7884, 5.3652], [5.3652, 0.0, 5.3652], [5.3652, 1.7884, 3.5768], [3.5768, 0.0, 7.1536], [3.5768, 1.7884, 8.942], [5.3652, 0.0, 8.942], [5.3652, 1.7884, 7.1536], [3.5768, 3.5768, 0.0], [3.5768, 5.3652, 1.7884], [5.3652, 3.5768, 1.7884], [5.3652, 5.3652, 0.0], [3.5768, 3.5768, 3.5768], [3.5768, 5.3652, 5.3652], [5.3652, 3.5768, 5.3652], [5.3652, 5.3652, 3.5768], [3.5768, 3.5768, 7.1536], [3.5768, 5.3652, 8.942], [5.3652, 3.5768, 8.942], [5.3652, 5.3652, 7.1536], [3.5768, 7.1536, 0.0], [3.5768, 8.942, 1.7884], [5.3652, 7.1536, 1.7884], [5.3652, 8.942, 0.0], [3.5768, 7.1536, 3.5768], [3.5768, 8.942, 5.3652], [5.3652, 7.1536, 5.3652], [5.3652, 8.942, 3.5768], [3.5768, 7.1536, 7.1536], [3.5768, 8.942, 8.942], [5.3652, 7.1536, 8.942], [5.3652, 8.942, 7.1536], [7.1536, 0.0, 0.0], [7.1536, 1.7884, 1.7884], [8.942, 0.0, 1.7884], [8.942, 1.7884, 0.0], [7.1536, 0.0, 3.5768], [7.1536, 1.7884, 5.3652], [8.942, 0.0, 5.3652], [8.942, 1.7884, 3.5768], [7.1536, 0.0, 7.1536], [7.1536, 1.7884, 8.942], [8.942, 0.0, 8.942], [8.942, 1.7884, 7.1536], [7.1536, 3.5768, 0.0], [7.1536, 5.3652, 1.7884], [8.942, 3.5768, 1.7884], [8.942, 5.3652, 0.0], [7.1536, 3.5768, 3.5768], [7.1536, 5.3652, 5.3652], [8.942, 3.5768, 5.3652], [8.942, 5.3652, 3.5768], [7.1536, 3.5768, 7.1536], [7.1536, 5.3652, 8.942], [8.942, 3.5768, 8.942], [8.942, 5.3652, 7.1536], [7.1536, 7.1536, 0.0], [7.1536, 8.942, 1.7884], [8.942, 7.1536, 1.7884], [8.942, 8.942, 0.0], [7.1536, 7.1536, 3.5768], [7.1536, 8.942, 5.3652], [8.942, 7.1536, 5.3652], [8.942, 8.942, 3.5768], [7.1536, 7.1536, 7.1536], [7.1536, 8.942, 8.942], [8.942, 7.1536, 8.942], [8.942, 8.942, 7.1536]]}, "relaxed_by_dft_angstrom": {"symbols": ["Cu", "Cu", "Cu", "Cu", "Cu", "Cu", "Cu", "Cu", "Cu", "Cu", "Cu", "Cu", "Cu", "Cu", "Cu", "Cu", "Cu", "Cu", "Cu", "Cu", "Cu", "Cu", "Cu", "Cu", "Cu", "Cu", "Cu", "Cu", "Cu", "Cu", "Cu", "Cu", "Cu", "Cu", "Cu", "Cu", "Cu", "Cu", "Cu", "Cu", "Cu", "Cu", "Cu", "Cu", "Cu", "Cu", "Cu", "Cu", "Cu", "Cu", "Cu", "Cu", "Cu", "Cu", "Cu", "Cu", "Cu", "Cu", "Cu", "Cu", "Cu", "Cu", "Cu", "Cu", "Cu", "Cu", "Cu", "Cu", "Cu", "Cu", "Cu", "Cu", "Cu", "Cu", "Cu", "Cu", "Cu", "Cu", "Cu", "Cu", "Cu", "Cu", "Cu", "Cu", "Cu", "Cu", "Cu", "Cu", "Cu", "Cu", "Cu", "Cu", "Cu", "Cu", "Cu", "Cu", "Cu", "Cu", "Cu", "Cu", "Cu", "Cu", "Cu", "Cu", "Cu", "Cu", "Cu", "Cu"], "cell": [[10.7304, 0.0, 0.0], [0.0, 10.7304, 0.0], [0.0, 0.0, 10.7304]], "positions": [[-0.0, -0.0, -0.0], [-0.0, 1.7884, 1.7884], [1.7884, -0.0, 1.7884], [1.7884, 1.7884, -0.0], [-0.0, -0.0, 3.5768], [-0.0, 1.7884, 5.3652], [1.7884, -0.0, 5.3652], [1.7884, 1.7884, 3.5768], [-0.0, -0.0, 7.1536], [-0.0, 1.7884, 8.942], [1.7884, -0.0, 8.942], [1.7884, 1.7884, 7.1536], [-0.0, 3.5768, -0.0], [-0.0, 5.3652, 1.7884], [1.7884, 3.5768, 1.7884], [1.7884, 5.3652, -0.0], [-0.0, 3.5768, 3.5768], [-0.0, 5.3652, 5.3652], [1.7884, 3.5768, 5.3652], [1.7884, 5.3652, 3.5768], [-0.0, 3.5768, 7.1536], [-0.0, 5.3652, 8.942], [1.7884, 3.5768, 8.942], [1.7884, 5.3652, 7.1536], [-0.0, 7.1536, -0.0], [-0.0, 8.942, 1.7884], [1.7884, 7.1536, 1.7884], [1.7884, 8.942, -0.0], [-0.0, 7.1536, 3.5768], [-0.0, 8.942, 5.3652], [1.7884, 7.1536, 5.3652], [1.7884, 8.942, 3.5768], [-0.0, 7.1536, 7.1536], [-0.0, 8.942, 8.942], [1.7884, 7.1536, 8.942], [1.7884, 8.942, 7.1536], [3.5768, -0.0, -0.0], [3.5768, 1.7884, 1.7884], [5.3652, -0.0, 1.7884], [5.3652, 1.7884, -0.0], [3.5768, -0.0, 3.5768], [3.5768, 1.7884, 5.3652], [5.3652, -0.0, 5.3652], [5.3652, 1.7884, 3.5768], [3.5768, -0.0, 7.1536], [3.5768, 1.7884, 8.942], [5.3652, -0.0, 8.942], [5.3652, 1.7884, 7.1536], [3.5768, 3.5768, -0.0], [3.5768, 5.3652, 1.7884], [5.3652, 3.5768, 1.7884], [5.3652, 5.3652, -0.0], [3.5768, 3.5768, 3.5768], [3.5768, 5.3652, 5.3652], [5.3652, 3.5768, 5.3652], [5.3652, 5.3652, 3.5768], [3.5768, 3.5768, 7.1536], [3.5768, 5.3652, 8.942], [5.3652, 3.5768, 8.942], [5.3652, 5.3652, 7.1536], [3.5768, 7.1536, -0.0], [3.5768, 8.942, 1.7884], [5.3652, 7.1536, 1.7884], [5.3652, 8.942, -0.0], [3.5768, 7.1536, 3.5768], [3.5768, 8.942, 5.3652], [5.3652, 7.1536, 5.3652], [5.3652, 8.942, 3.5768], [3.5768, 7.1536, 7.1536], [3.5768, 8.942, 8.942], [5.3652, 7.1536, 8.942], [5.3652, 8.942, 7.1536], [7.1536, -0.0, -0.0], [7.1536, 1.7884, 1.7884], [8.942, -0.0, 1.7884], [8.942, 1.7884, -0.0], [7.1536, -0.0, 3.5768], [7.1536, 1.7884, 5.3652], [8.942, -0.0, 5.3652], [8.942, 1.7884, 3.5768], [7.1536, -0.0, 7.1536], [7.1536, 1.7884, 8.942], [8.942, -0.0, 8.942], [8.942, 1.7884, 7.1536], [7.1536, 3.5768, -0.0], [7.1536, 5.3652, 1.7884], [8.942, 3.5768, 1.7884], [8.942, 5.3652, -0.0], [7.1536, 3.5768, 3.5768], [7.1536, 5.3652, 5.3652], [8.942, 3.5768, 5.3652], [8.942, 5.3652, 3.5768], [7.1536, 3.5768, 7.1536], [7.1536, 5.3652, 8.942], [8.942, 3.5768, 8.942], [8.942, 5.3652, 7.1536], [7.1536, 7.1536, -0.0], [7.1536, 8.942, 1.7884], [8.942, 7.1536, 1.7884], [8.942, 8.942, -0.0], [7.1536, 7.1536, 3.5768], [7.1536, 8.942, 5.3652], [8.942, 7.1536, 5.3652], [8.942, 8.942, 3.5768], [7.1536, 7.1536, 7.1536], [7.1536, 8.942, 8.942], [8.942, 7.1536, 8.942], [8.942, 8.942, 7.1536]]}}, {"cell": "grain with one S", "site": "in place of one Cu, 12 neighbours at 2.56 Å and the next at 3.60", "energy_from_the_grain_eV": 0.0, "k_mesh": [6, 6, 6], "energy_eV": -710447.3095140063, "stress_GPa": [[-0.5405, 0.0, 0.0], [0.0, -0.5405, 0.0], [0.0, 0.0, -0.5405]], "total_site_moment_bohr_magnetons": 0.0, "start_made_by": "relaxation in the learned potential PET-OMat", "start_angstrom": {"symbols": ["S", "Cu", "Cu", "Cu", "Cu", "Cu", "Cu", "Cu", "Cu", "Cu", "Cu", "Cu", "Cu", "Cu", "Cu", "Cu", "Cu", "Cu", "Cu", "Cu", "Cu", "Cu", "Cu", "Cu", "Cu", "Cu", "Cu", "Cu", "Cu", "Cu", "Cu", "Cu", "Cu", "Cu", "Cu", "Cu", "Cu", "Cu", "Cu", "Cu", "Cu", "Cu", "Cu", "Cu", "Cu", "Cu", "Cu", "Cu", "Cu", "Cu", "Cu", "Cu", "Cu", "Cu", "Cu", "Cu", "Cu", "Cu", "Cu", "Cu", "Cu", "Cu", "Cu", "Cu", "Cu", "Cu", "Cu", "Cu", "Cu", "Cu", "Cu", "Cu", "Cu", "Cu", "Cu", "Cu", "Cu", "Cu", "Cu", "Cu", "Cu", "Cu", "Cu", "Cu", "Cu", "Cu", "Cu", "Cu", "Cu", "Cu", "Cu", "Cu", "Cu", "Cu", "Cu", "Cu", "Cu", "Cu", "Cu", "Cu", "Cu", "Cu", "Cu", "Cu", "Cu", "Cu", "Cu", "Cu"], "cell": [[10.7304, 0.0, 0.0], [0.0, 10.7304, 0.0], [0.0, 0.0, 10.7304]], "positions": [[0.001142, 0.002503, 0.005775], [0.001142, 1.811374, 1.814646], [1.810012, 0.002503, 1.814646], [1.810012, 1.811374, 0.005775], [0.001142, 0.002503, 3.604991], [0.001142, 1.797524, 5.370975], [1.796162, 0.002503, 5.370975], [1.791931, 1.793292, 3.586018], [0.001142, 0.002503, 7.136959], [0.001142, 1.811374, 8.927304], [1.810012, 0.002503, 8.927304], [1.791931, 1.793292, 7.155932], [0.001142, 3.601719, 0.005775], [0.001142, 5.367703, 1.800796], [1.791931, 3.582746, 1.796564], [1.796162, 5.367703, 0.005775], [0.001142, 3.582441, 3.585713], [0.001142, 5.367703, 5.370975], [1.791897, 3.581271, 5.370975], [1.791897, 5.367703, 3.584543], [0.001142, 3.582441, 7.156237], [0.001142, 5.367703, 8.941155], [1.791931, 3.582746, 8.945386], [1.791897, 5.367703, 7.157407], [0.001142, 7.133687, 0.005775], [0.001142, 8.924032, 1.814646], [1.791931, 7.15266, 1.796564], [1.810012, 8.924032, 0.005775], [0.001142, 7.152965, 3.585713], [0.001142, 8.937883, 5.370975], [1.791897, 7.154135, 5.370975], [1.791931, 8.942114, 3.586018], [0.001142, 7.152965, 7.156237], [0.001142, 8.924032, 8.927304], [1.791931, 7.15266, 8.945386], [1.791931, 8.942114, 7.155932], [3.600358, 0.002503, 0.005775], [3.581385, 1.793292, 1.796564], [5.366342, 0.002503, 1.800796], [5.366342, 1.797524, 0.005775], [3.581079, 0.002503, 3.585713], [3.57991, 1.793259, 5.370975], [5.366342, 0.002503, 5.370975], [5.366342, 1.793259, 3.584543], [3.581079, 0.002503, 7.156237], [3.581385, 1.793292, 8.945386], [5.366342, 0.002503, 8.941155], [5.366342, 1.793259, 7.157407], [3.581079, 3.582441, 0.005775], [3.57991, 5.367703, 1.79653], [5.366342, 3.581271, 1.79653], [5.366342, 5.367703, 0.005775], [3.579954, 3.581315, 3.584587], [3.57954, 5.367703, 5.370975], [5.366342, 3.580902, 5.370975], [5.366342, 5.367703, 3.584174], [3.579954, 3.581315, 7.157363], [3.57991, 5.367703, 8.94542], [5.366342, 3.581271, 8.94542], [5.366342, 5.367703, 7.157776], [3.581079, 7.152965, 0.005775], [3.581385, 8.942114, 1.796564], [5.366342, 7.154135, 1.79653], [5.366342, 8.937883, 0.005775], [3.579954, 7.154091, 3.584587], [3.57991, 8.942148, 5.370975], [5.366342, 7.154505, 5.370975], [5.366342, 8.942148, 3.584543], [3.579954, 7.154091, 7.157363], [3.581385, 8.942114, 8.945386], [5.366342, 7.154135, 8.94542], [5.366342, 8.942148, 7.157407], [7.132326, 0.002503, 0.005775], [7.151299, 1.793292, 1.796564], [8.922671, 0.002503, 1.814646], [8.922671, 1.811374, 0.005775], [7.151604, 0.002503, 3.585713], [7.152773, 1.793259, 5.370975], [8.936521, 0.002503, 5.370975], [8.940753, 1.793292, 3.586018], [7.151604, 0.002503, 7.156237], [7.151299, 1.793292, 8.945386], [8.922671, 0.002503, 8.927304], [8.940753, 1.793292, 7.155932], [7.151604, 3.582441, 0.005775], [7.152773, 5.367703, 1.79653], [8.940753, 3.582746, 1.796564], [8.936521, 5.367703, 0.005775], [7.15273, 3.581315, 3.584587], [7.153143, 5.367703, 5.370975], [8.940786, 3.581271, 5.370975], [8.940786, 5.367703, 3.584543], [7.15273, 3.581315, 7.157363], [7.152773, 5.367703, 8.94542], [8.940753, 3.582746, 8.945386], [8.940786, 5.367703, 7.157407], [7.151604, 7.152965, 0.005775], [7.151299, 8.942114, 1.796564], [8.940753, 7.15266, 1.796564], [8.922671, 8.924032, 0.005775], [7.15273, 7.154091, 3.584587], [7.152773, 8.942148, 5.370975], [8.940786, 7.154135, 5.370975], [8.940753, 8.942114, 3.586018], [7.15273, 7.154091, 7.157363], [7.151299, 8.942114, 8.945386], [8.940753, 7.15266, 8.945386], [8.940753, 8.942114, 7.155932]]}, "relaxed_by_dft_angstrom": {"symbols": ["S", "Cu", "Cu", "Cu", "Cu", "Cu", "Cu", "Cu", "Cu", "Cu", "Cu", "Cu", "Cu", "Cu", "Cu", "Cu", "Cu", "Cu", "Cu", "Cu", "Cu", "Cu", "Cu", "Cu", "Cu", "Cu", "Cu", "Cu", "Cu", "Cu", "Cu", "Cu", "Cu", "Cu", "Cu", "Cu", "Cu", "Cu", "Cu", "Cu", "Cu", "Cu", "Cu", "Cu", "Cu", "Cu", "Cu", "Cu", "Cu", "Cu", "Cu", "Cu", "Cu", "Cu", "Cu", "Cu", "Cu", "Cu", "Cu", "Cu", "Cu", "Cu", "Cu", "Cu", "Cu", "Cu", "Cu", "Cu", "Cu", "Cu", "Cu", "Cu", "Cu", "Cu", "Cu", "Cu", "Cu", "Cu", "Cu", "Cu", "Cu", "Cu", "Cu", "Cu", "Cu", "Cu", "Cu", "Cu", "Cu", "Cu", "Cu", "Cu", "Cu", "Cu", "Cu", "Cu", "Cu", "Cu", "Cu", "Cu", "Cu", "Cu", "Cu", "Cu", "Cu", "Cu", "Cu", "Cu"], "cell": [[10.7304, 0.0, 0.0], [0.0, 10.7304, 0.0], [0.0, 0.0, 10.7304]], "positions": [[0.001142, 0.002503, 0.005775], [0.001142, 1.811374, 1.814646], [1.810013, 0.002503, 1.814646], [1.810013, 1.811374, 0.005775], [0.001142, 0.002503, 3.604991], [0.001142, 1.797524, 5.370975], [1.796162, 0.002503, 5.370975], [1.791931, 1.793292, 3.586018], [0.001142, 0.002503, 7.136959], [0.001142, 1.811374, 8.927304], [1.810013, 0.002503, 8.927304], [1.791931, 1.793292, 7.155932], [0.001142, 3.601719, 0.005775], [0.001142, 5.367703, 1.800796], [1.791931, 3.582746, 1.796564], [1.796162, 5.367703, 0.005775], [0.001142, 3.582441, 3.585713], [0.001142, 5.367703, 5.370975], [1.791897, 3.581271, 5.370975], [1.791897, 5.367703, 3.584543], [0.001142, 3.582441, 7.156237], [0.001142, 5.367703, 8.941155], [1.791931, 3.582746, 8.945386], [1.791897, 5.367703, 7.157407], [0.001142, 7.133687, 0.005775], [0.001142, 8.924032, 1.814646], [1.791931, 7.15266, 1.796564], [1.810013, 8.924032, 0.005775], [0.001142, 7.152965, 3.585713], [0.001142, 8.937883, 5.370975], [1.791897, 7.154135, 5.370975], [1.791931, 8.942114, 3.586018], [0.001142, 7.152965, 7.156237], [0.001142, 8.924032, 8.927304], [1.791931, 7.15266, 8.945386], [1.791931, 8.942114, 7.155932], [3.600358, 0.002503, 0.005775], [3.581385, 1.793292, 1.796564], [5.366342, 0.002503, 1.800796], [5.366342, 1.797524, 0.005775], [3.58108, 0.002503, 3.585713], [3.57991, 1.793258, 5.370975], [5.366342, 0.002503, 5.370975], [5.366342, 1.793258, 3.584543], [3.58108, 0.002503, 7.156237], [3.581385, 1.793292, 8.945386], [5.366342, 0.002503, 8.941155], [5.366342, 1.793258, 7.157407], [3.58108, 3.582441, 0.005775], [3.57991, 5.367703, 1.79653], [5.366342, 3.581271, 1.79653], [5.366342, 5.367703, 0.005775], [3.579954, 3.581315, 3.584587], [3.57954, 5.367703, 5.370975], [5.366342, 3.580902, 5.370975], [5.366342, 5.367703, 3.584174], [3.579954, 3.581315, 7.157363], [3.57991, 5.367703, 8.94542], [5.366342, 3.581271, 8.94542], [5.366342, 5.367703, 7.157776], [3.58108, 7.152965, 0.005775], [3.581385, 8.942114, 1.796564], [5.366342, 7.154135, 1.79653], [5.366342, 8.937883, 0.005775], [3.579954, 7.154091, 3.584587], [3.57991, 8.942148, 5.370975], [5.366342, 7.154504, 5.370975], [5.366342, 8.942148, 3.584543], [3.579954, 7.154091, 7.157363], [3.581385, 8.942114, 8.945386], [5.366342, 7.154135, 8.94542], [5.366342, 8.942148, 7.157407], [7.132326, 0.002503, 0.005775], [7.151299, 1.793292, 1.796564], [8.922671, 0.002503, 1.814646], [8.922671, 1.811374, 0.005775], [7.151604, 0.002503, 3.585713], [7.152774, 1.793258, 5.370975], [8.936521, 0.002503, 5.370975], [8.940753, 1.793292, 3.586018], [7.151604, 0.002503, 7.156237], [7.151299, 1.793292, 8.945386], [8.922671, 0.002503, 8.927304], [8.940753, 1.793292, 7.155932], [7.151604, 3.582441, 0.005775], [7.152774, 5.367703, 1.79653], [8.940753, 3.582746, 1.796564], [8.936521, 5.367703, 0.005775], [7.15273, 3.581315, 3.584587], [7.153143, 5.367703, 5.370975], [8.940786, 3.581271, 5.370975], [8.940786, 5.367703, 3.584543], [7.15273, 3.581315, 7.157363], [7.152774, 5.367703, 8.94542], [8.940753, 3.582746, 8.945386], [8.940786, 5.367703, 7.157407], [7.151604, 7.152965, 0.005775], [7.151299, 8.942114, 1.796564], [8.940753, 7.15266, 1.796564], [8.922671, 8.924032, 0.005775], [7.15273, 7.154091, 3.584587], [7.152774, 8.942148, 5.370975], [8.940786, 7.154135, 5.370975], [8.940753, 8.942114, 3.586018], [7.15273, 7.154091, 7.157363], [7.151299, 8.942114, 8.945386], [8.940753, 7.15266, 8.945386], [8.940753, 8.942114, 7.155932]]}}, {"cell": "close-packed stack, pure, with no fault", "dft_version": "0.2.0", "k_mesh": [17, 17, 6], "energy_eV": -159149.63501118048, "stress_GPa": [[0.0188, -0.0, 0.0], [-0.0, 0.0188, -0.0], [0.0, -0.0, -0.026]], "total_site_moment_bohr_magnetons": 0.0, "start_made_by": "the ideal lattice", "start_angstrom": {"symbols": ["Cu", "Cu", "Cu", "Cu", "Cu", "Cu", "Cu", "Cu", "Cu", "Cu", "Cu", "Cu", "Cu", "Cu", "Cu", "Cu", "Cu", "Cu", "Cu", "Cu", "Cu", "Cu", "Cu", "Cu"], "cell": [[5.058642, -0.0, 0.0], [2.529321, 4.380912, 0.0], [0.0, -0.0, 12.391091]], "positions": [[0.0, 0.0, 0.0], [1.26466, 2.190456, 0.0], [2.529321, -0.0, 0.0], [3.793981, 2.190456, 0.0], [1.26466, 0.730152, 2.065182], [2.529321, 2.920608, 2.065182], [3.793981, 0.730152, 2.065182], [5.058642, 2.920608, 2.065182], [2.529321, 1.460304, 4.130364], [3.793981, 3.65076, 4.130364], [5.058642, 1.460304, 4.130364], [6.323302, 3.65076, 4.130364], [3.793981, 2.190456, 6.195546], [2.529321, -0.0, 6.195546], [1.26466, 2.190456, 6.195546], [0.0, -0.0, 6.195546], [5.058642, 2.920608, 8.260728], [3.793981, 0.730152, 8.260728], [2.529321, 2.920608, 8.260728], [1.26466, 0.730152, 8.260728], [6.323302, 3.65076, 10.32591], [5.058642, 1.460304, 10.32591], [3.793981, 3.65076, 10.32591], [2.529321, 1.460304, 10.32591]]}, "relaxed_by_dft_angstrom": {"symbols": ["Cu", "Cu", "Cu", "Cu", "Cu", "Cu", "Cu", "Cu", "Cu", "Cu", "Cu", "Cu", "Cu", "Cu", "Cu", "Cu", "Cu", "Cu", "Cu", "Cu", "Cu", "Cu", "Cu", "Cu"], "cell": [[5.058642, 0.0, 0.0], [2.529321, 4.380912, 0.0], [0.0, 0.0, 12.391091]], "positions": [[-0.0, -0.0, 0.0], [1.26466, 2.190456, 0.0], [2.529321, -0.0, 0.0], [3.793981, 2.190456, 0.0], [1.26466, 0.730152, 2.065182], [2.529321, 2.920608, 2.065182], [3.793981, 0.730152, 2.065182], [5.058642, 2.920608, 2.065182], [2.529321, 1.460304, 4.130364], [3.793981, 3.65076, 4.130364], [5.058642, 1.460304, 4.130364], [6.323302, 3.65076, 4.130364], [3.793981, 2.190456, 6.195546], [2.529321, -0.0, 6.195546], [1.26466, 2.190456, 6.195546], [-0.0, -0.0, 6.195546], [5.058642, 2.920608, 8.260728], [3.793981, 0.730152, 8.260728], [2.529321, 2.920608, 8.260728], [1.26466, 0.730152, 8.260728], [6.323302, 3.65076, 10.32591], [5.058642, 1.460304, 10.32591], [3.793981, 3.65076, 10.32591], [2.529321, 1.460304, 10.32591]]}}, {"cell": "close-packed stack, pure, with a fault", "dft_version": "0.2.0", "k_mesh": [17, 17, 6], "energy_eV": -159149.56436518327, "stress_GPa": [[0.0863, -0.001, 0.0045], [-0.001, 0.0851, -0.0026], [0.0045, -0.0026, -0.3107]], "total_site_moment_bohr_magnetons": 0.0, "start_made_by": "the ideal lattice", "start_angstrom": {"symbols": ["Cu", "Cu", "Cu", "Cu", "Cu", "Cu", "Cu", "Cu", "Cu", "Cu", "Cu", "Cu", "Cu", "Cu", "Cu", "Cu", "Cu", "Cu", "Cu", "Cu", "Cu", "Cu", "Cu", "Cu"], "cell": [[5.058642, -0.0, 0.0], [2.529321, 4.380912, 0.0], [-1.26466, 0.730152, 12.391091]], "positions": [[0.0, 0.0, 0.0], [1.26466, 2.190456, 0.0], [2.529321, -0.0, 0.0], [3.793981, 2.190456, 0.0], [1.26466, 0.730152, 2.065182], [2.529321, 2.920608, 2.065182], [3.793981, 0.730152, 2.065182], [5.058642, 2.920608, 2.065182], [2.529321, 1.460304, 4.130364], [3.793981, 3.65076, 4.130364], [5.058642, 1.460304, 4.130364], [6.323302, 3.65076, 4.130364], [3.793981, 2.190456, 6.195546], [5.058642, 4.380912, 6.195546], [1.26466, 2.190456, 6.195546], [2.529321, 4.380912, 6.195546], [5.058642, 2.920608, 8.260728], [3.793981, 0.730152, 8.260728], [2.529321, 2.920608, 8.260728], [1.26466, 0.730152, 8.260728], [1.26466, 3.65076, 10.32591], [0.0, 1.460304, 10.32591], [3.793981, 3.65076, 10.32591], [2.529321, 1.460304, 10.32591]]}, "relaxed_by_dft_angstrom": {"symbols": ["Cu", "Cu", "Cu", "Cu", "Cu", "Cu", "Cu", "Cu", "Cu", "Cu", "Cu", "Cu", "Cu", "Cu", "Cu", "Cu", "Cu", "Cu", "Cu", "Cu", "Cu", "Cu", "Cu", "Cu"], "cell": [[5.058642, 0.0, 0.0], [2.529321, 4.380912, 0.0], [-1.26466, 0.730152, 12.391091]], "positions": [[2.9e-05, -1.7e-05, 0.003569], [1.264689, 2.190439, 0.003569], [2.52935, -1.7e-05, 0.003569], [3.79401, 2.190439, 0.003569], [1.264682, 0.730139, 2.069665], [2.529342, 2.920595, 2.069665], [3.794003, 0.730139, 2.069665], [5.058663, 2.920595, 2.069665], [2.52933, 1.460299, 4.131481], [3.793991, 3.650755, 4.131481], [5.058651, 1.460299, 4.131481], [6.323312, 3.650755, 4.131481], [3.793972, 2.190461, 6.194429], [5.058632, 4.380917, 6.194429], [1.264651, 2.190461, 6.194429], [2.529311, 4.380917, 6.194429], [5.05862, 2.920621, 8.256245], [3.79396, 0.730165, 8.256245], [2.529299, 2.920621, 8.256245], [1.264639, 0.730165, 8.256245], [1.264631, 3.650777, 10.322341], [-2.9e-05, 1.460321, 10.322341], [3.793952, 3.650777, 10.322341], [2.529292, 1.460321, 10.322341]]}}, {"cell": "close-packed stack, one S, with no fault", "k_mesh": [17, 17, 6], "energy_eV": -153423.46032699378, "stress_GPa": [[0.0659, -0.0, 0.0], [-0.0, 0.0659, -0.0], [0.0, -0.0, 0.1521]], "total_site_moment_bohr_magnetons": 0.0, "start_made_by": "the ideal lattice", "start_angstrom": {"symbols": ["S", "Cu", "Cu", "Cu", "Cu", "Cu", "Cu", "Cu", "Cu", "Cu", "Cu", "Cu", "Cu", "Cu", "Cu", "Cu", "Cu", "Cu", "Cu", "Cu", "Cu", "Cu", "Cu", "Cu"], "cell": [[5.082684, 0.0, 0.0], [2.541342, 4.401733, 0.0], [0.0, 0.0, 12.449981]], "positions": [[0.0, 0.0, 0.0], [1.270671, 2.200867, 0.0], [2.541342, 0.0, 0.0], [3.812013, 2.200867, 0.0], [1.270671, 0.733622, 2.074997], [2.541342, 2.934489, 2.074997], [3.812013, 0.733622, 2.074997], [5.082684, 2.934489, 2.074997], [2.541342, 1.467244, 4.149994], [3.812013, 3.668111, 4.149994], [5.082684, 1.467244, 4.149994], [6.353354, 3.668111, 4.149994], [3.812013, 2.200867, 6.224991], [2.541342, 0.0, 6.224991], [1.270671, 2.200867, 6.224991], [-0.0, 0.0, 6.224991], [5.082684, 2.934489, 8.299987], [3.812013, 0.733622, 8.299987], [2.541342, 2.934489, 8.299987], [1.270671, 0.733622, 8.299987], [6.353354, 3.668111, 10.374984], [5.082684, 1.467244, 10.374984], [3.812013, 3.668111, 10.374984], [2.541342, 1.467244, 10.374984]]}, "relaxed_by_dft_angstrom": {"symbols": ["S", "Cu", "Cu", "Cu", "Cu", "Cu", "Cu", "Cu", "Cu", "Cu", "Cu", "Cu", "Cu", "Cu", "Cu", "Cu", "Cu", "Cu", "Cu", "Cu", "Cu", "Cu", "Cu", "Cu"], "cell": [[5.082684, 0.0, 0.0], [2.541342, 4.401733, 0.0], [0.0, 0.0, 12.449981]], "positions": [[-0.0, 0.0, 0.0], [1.270671, 2.200867, 0.0], [2.541342, 0.0, 0.0], [3.812013, 2.200867, 0.0], [1.283371, 0.740954, 2.113156], [2.541342, 2.919824, 2.113156], [3.799313, 0.740954, 2.113156], [5.082684, 2.934489, 2.123687], [2.541342, 1.467244, 4.164648], [3.809626, 3.669489, 4.167521], [5.082684, 1.464489, 4.167521], [6.355741, 3.669489, 4.167521], [3.812013, 2.200867, 6.224991], [2.541342, 0.0, 6.224991], [1.270671, 2.200867, 6.224991], [-0.0, 0.0, 6.224991], [5.082684, 2.934489, 8.285333], [3.814399, 0.732244, 8.28246], [2.541342, 2.937245, 8.28246], [1.268284, 0.732244, 8.28246], [6.340655, 3.660779, 10.336825], [5.082684, 1.481909, 10.336825], [3.824713, 3.660779, 10.336825], [2.541342, 1.467244, 10.326295]]}}, {"cell": "close-packed stack, one S in layer 1 from a fault", "k_mesh": [17, 17, 6], "energy_eV": -153423.48557167014, "stress_GPa": [[0.1657, -0.0068, -0.0859], [-0.0068, 0.1578, 0.0496], [-0.0859, 0.0496, 0.2356]], "total_site_moment_bohr_magnetons": 0.0, "start_made_by": "the ideal lattice", "start_angstrom": {"symbols": ["S", "Cu", "Cu", "Cu", "Cu", "Cu", "Cu", "Cu", "Cu", "Cu", "Cu", "Cu", "Cu", "Cu", "Cu", "Cu", "Cu", "Cu", "Cu", "Cu", "Cu", "Cu", "Cu", "Cu"], "cell": [[5.082684, 0.0, 0.0], [2.541342, 4.401733, 0.0], [-1.270671, 0.733622, 12.449981]], "positions": [[0.0, 0.0, 0.0], [1.270671, 2.200867, 0.0], [2.541342, 0.0, 0.0], [3.812013, 2.200867, 0.0], [1.270671, 0.733622, 2.074997], [2.541342, 2.934489, 2.074997], [3.812013, 0.733622, 2.074997], [5.082684, 2.934489, 2.074997], [2.541342, 1.467244, 4.149994], [3.812013, 3.668111, 4.149994], [5.082684, 1.467244, 4.149994], [6.353354, 3.668111, 4.149994], [3.812013, 2.200867, 6.224991], [5.082684, 4.401733, 6.224991], [1.270671, 2.200867, 6.224991], [2.541342, 4.401733, 6.224991], [5.082684, 2.934489, 8.299987], [3.812013, 0.733622, 8.299987], [2.541342, 2.934489, 8.299987], [1.270671, 0.733622, 8.299987], [1.270671, 3.668111, 10.374984], [0.0, 1.467244, 10.374984], [3.812013, 3.668111, 10.374984], [2.541342, 1.467244, 10.374984]]}, "relaxed_by_dft_angstrom": {"symbols": ["S", "Cu", "Cu", "Cu", "Cu", "Cu", "Cu", "Cu", "Cu", "Cu", "Cu", "Cu", "Cu", "Cu", "Cu", "Cu", "Cu", "Cu", "Cu", "Cu", "Cu", "Cu", "Cu", "Cu"], "cell": [[5.082684, 0.0, 0.0], [2.541342, 4.401733, 0.0], [-1.270671, 0.733622, 12.449981]], "positions": [[0.001149, -0.000663, -0.041774], [1.264503, 2.204428, 0.006861], [2.539371, -0.004059, 0.007025], [3.814543, 2.204603, 0.007025], [1.281097, 0.740869, 2.114383], [2.540279, 2.921836, 2.114383], [3.801146, 0.739896, 2.114401], [5.082306, 2.934707, 2.113125], [2.540859, 1.467523, 4.165767], [3.809486, 3.66957, 4.163391], [5.082502, 1.464562, 4.167209], [6.355587, 3.669609, 4.167209], [3.8115, 2.201343, 6.223246], [5.082015, 4.401939, 6.223246], [1.27141, 2.20044, 6.224276], [2.542835, 4.400871, 6.233156], [5.081042, 2.935437, 8.283245], [3.811778, 0.733758, 8.286014], [2.543886, 2.933526, 8.286328], [1.272777, 0.7319, 8.286328], [1.271544, 3.653925, 10.337231], [0.012721, 1.473581, 10.337231], [3.812451, 3.667858, 10.338783], [2.530787, 1.473338, 10.341722]]}}, {"cell": "close-packed stack, one S in layer 2 from a fault", "k_mesh": [17, 17, 6], "energy_eV": -153423.42123843016, "stress_GPa": [[0.1805, -0.0004, -0.0744], [-0.0004, 0.18, 0.0429], [-0.0744, 0.0429, -0.0175]], "total_site_moment_bohr_magnetons": 0.0, "start_made_by": "the ideal lattice", "start_angstrom": {"symbols": ["Cu", "Cu", "Cu", "Cu", "S", "Cu", "Cu", "Cu", "Cu", "Cu", "Cu", "Cu", "Cu", "Cu", "Cu", "Cu", "Cu", "Cu", "Cu", "Cu", "Cu", "Cu", "Cu", "Cu"], "cell": [[5.082684, 0.0, 0.0], [2.541342, 4.401733, 0.0], [-1.270671, 0.733622, 12.449981]], "positions": [[0.0, 0.0, 0.0], [1.270671, 2.200867, 0.0], [2.541342, 0.0, 0.0], [3.812013, 2.200867, 0.0], [1.270671, 0.733622, 2.074997], [2.541342, 2.934489, 2.074997], [3.812013, 0.733622, 2.074997], [5.082684, 2.934489, 2.074997], [2.541342, 1.467244, 4.149994], [3.812013, 3.668111, 4.149994], [5.082684, 1.467244, 4.149994], [6.353354, 3.668111, 4.149994], [3.812013, 2.200867, 6.224991], [5.082684, 4.401733, 6.224991], [1.270671, 2.200867, 6.224991], [2.541342, 4.401733, 6.224991], [5.082684, 2.934489, 8.299987], [3.812013, 0.733622, 8.299987], [2.541342, 2.934489, 8.299987], [1.270671, 0.733622, 8.299987], [1.270671, 3.668111, 10.374984], [0.0, 1.467244, 10.374984], [3.812013, 3.668111, 10.374984], [2.541342, 1.467244, 10.374984]]}, "relaxed_by_dft_angstrom": {"symbols": ["Cu", "Cu", "Cu", "Cu", "S", "Cu", "Cu", "Cu", "Cu", "Cu", "Cu", "Cu", "Cu", "Cu", "Cu", "Cu", "Cu", "Cu", "Cu", "Cu", "Cu", "Cu", "Cu", "Cu"], "cell": [[5.082684, 0.0, 0.0], [2.541342, 4.401733, 0.0], [-1.270671, 0.733622, 12.449981]], "positions": [[-0.012722, -0.007837, -0.032003], [1.271097, 2.215803, -0.032003], [2.555393, -0.008112, -0.034399], [3.812592, 2.200532, -0.046071], [1.269353, 0.734383, 2.038011], [2.541696, 2.934284, 2.082708], [3.811393, 0.734185, 2.082659], [5.081887, 2.934744, 2.082659], [2.553232, 1.474449, 4.189005], [3.811718, 3.654212, 4.189005], [5.070482, 1.474289, 4.189558], [6.353272, 3.668159, 4.200339], [3.811325, 2.201264, 6.243386], [5.078873, 4.403933, 6.238548], [1.270394, 2.196708, 6.243218], [2.544805, 4.404052, 6.243218], [5.08308, 2.935679, 8.294761], [3.81118, 0.732684, 8.294761], [2.54099, 2.934692, 8.293359], [1.27175, 0.732999, 8.307222], [1.271949, 3.667373, 10.357088], [-0.001001, 1.467822, 10.362648], [3.811599, 3.665683, 10.356067], [2.543238, 1.468817, 10.356067]]}}, {"cell": "close-packed stack, one S in layer 3 from a fault", "k_mesh": [17, 17, 6], "energy_eV": -153423.3731409682, "stress_GPa": [[0.136, -0.0057, -0.0699], [-0.0057, 0.1295, 0.0404], [-0.0699, 0.0404, -0.1012]], "total_site_moment_bohr_magnetons": 0.0, "start_made_by": "the ideal lattice", "start_angstrom": {"symbols": ["Cu", "Cu", "Cu", "Cu", "Cu", "Cu", "Cu", "Cu", "S", "Cu", "Cu", "Cu", "Cu", "Cu", "Cu", "Cu", "Cu", "Cu", "Cu", "Cu", "Cu", "Cu", "Cu", "Cu"], "cell": [[5.082684, 0.0, 0.0], [2.541342, 4.401733, 0.0], [-1.270671, 0.733622, 12.449981]], "positions": [[0.0, 0.0, 0.0], [1.270671, 2.200867, 0.0], [2.541342, 0.0, 0.0], [3.812013, 2.200867, 0.0], [1.270671, 0.733622, 2.074997], [2.541342, 2.934489, 2.074997], [3.812013, 0.733622, 2.074997], [5.082684, 2.934489, 2.074997], [2.541342, 1.467244, 4.149994], [3.812013, 3.668111, 4.149994], [5.082684, 1.467244, 4.149994], [6.353354, 3.668111, 4.149994], [3.812013, 2.200867, 6.224991], [5.082684, 4.401733, 6.224991], [1.270671, 2.200867, 6.224991], [2.541342, 4.401733, 6.224991], [5.082684, 2.934489, 8.299987], [3.812013, 0.733622, 8.299987], [2.541342, 2.934489, 8.299987], [1.270671, 0.733622, 8.299987], [1.270671, 3.668111, 10.374984], [0.0, 1.467244, 10.374984], [3.812013, 3.668111, 10.374984], [2.541342, 1.467244, 10.374984]]}, "relaxed_by_dft_angstrom": {"symbols": ["Cu", "Cu", "Cu", "Cu", "Cu", "Cu", "Cu", "Cu", "S", "Cu", "Cu", "Cu", "Cu", "Cu", "Cu", "Cu", "Cu", "Cu", "Cu", "Cu", "Cu", "Cu", "Cu", "Cu"], "cell": [[5.082684, 0.0, 0.0], [2.541342, 4.401733, 0.0], [-1.270671, 0.733622, 12.449981]], "positions": [[0.002023, -0.001168, -0.014045], [1.274337, 2.19875, -0.012089], [2.540522, 0.002796, -0.012321], [3.809182, 2.200179, -0.012321], [1.257801, 0.725687, 2.04264], [2.541779, 2.949602, 2.04264], [3.826166, 0.725451, 2.042038], [5.083376, 2.934089, 2.032371], [2.541813, 1.466972, 4.137637], [3.812243, 3.667978, 4.152709], [5.083502, 1.467248, 4.153414], [6.353761, 3.667401, 4.153414], [3.823247, 2.209187, 6.260677], [5.081095, 4.387844, 6.260677], [1.256599, 2.208991, 6.264731], [2.540597, 4.402163, 6.273055], [5.080599, 2.935692, 8.312635], [3.807979, 0.735952, 8.306451], [2.541849, 2.931209, 8.314736], [1.273765, 0.734823, 8.314736], [1.271249, 3.670732, 10.365475], [-0.001981, 1.465433, 10.365475], [3.811936, 3.668156, 10.376788], [2.544135, 1.465632, 10.378291]]}}], "run_times": ["r²SCAN equation of state in the DFT code (1 atoms): 16 s on 16 vCPUs (Intel Xeon).", "vibrations with the learned potential PET-OMat (108 atoms): 66 s on 16 vCPUs (Intel Xeon).", "search for sites, and vibrations, with the learned potential PET-OMat (108 atoms): 152 s on 16 vCPUs (AMD EPYC).", "r²SCAN relaxation, 4 runs (24 to 108 atoms): 39 to 193 s each on 16 vCPUs (AMD EPYC).", "r²SCAN relaxation, 4 runs (24 atoms): 69 to 335 s each on 60 vCPUs (AMD EPYC).", "search for states of lower symmetry with the learned potential PET-OMat (24 atoms): 18 s on 16 vCPUs (AMD EPYC)."]}